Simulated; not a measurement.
{"formula": "HfGeO4", "space_group": "I4_1/a", "property": "the elastic constants, and the bulk, shear and Young's moduli", "method": {"name": "small strains, starting from the crystal as relaxed in r²SCAN", "program": "VASP 6.6.1", "run_in": "r²SCAN", "as_run": ["VASP strained the relaxed crystal, in r²SCAN."], "in_general": "The cell is strained slightly along each independent direction, its atoms are relaxed, and the elastic constants are read from the stresses, in the ground state's own method and magnetic order. The moduli are Hill's means for a dense polycrystal at 0 K. They say how a perfect crystal gives at first, and nothing of when it yields or breaks. Our DFT code, VASP or ABINIT gives the forces and stresses, and our own scripts fit the constants to them. Outside our DFT code they also relax the atoms, and they correct VASP's stress for its cutoff."}, "notes": ["VASP strained the relaxed crystal, in r²SCAN."], "structure": {"origin_choice": 2, "cell": {"a": 4.856, "c": 10.501}, "sites": [["Hf", "4a", 0, 0.25, 0.125], ["Ge", "4b", 0, 0.25, 0.625], ["O", "16f", 0.173, 0.0188, 0.2929]], "relaxed_in": "r²SCAN", "starting_structure": "a measured one from the Crystallography Open Database"}, "values": {"bulk_modulus_in_GPa": 243, "shear_modulus_in_GPa": 104, "Young's_modulus_in_GPa": 272}, "notes_on_the_results": {"notes": ["Elastic constants in GPa (atoms relaxed under strains of about 1%, x along a and y in the plane of a and b): C₁₁ = 447, C₁₂ = 190, C₁₃ = 148, C₃₃ = 352, C₄₄ = 83.8, C₆₆ = 112, C₁₆ = 26.6.", "A polycrystal, by Hill's mean: bulk modulus 243 GPa, shear modulus 104 GPa, Young's modulus 272 GPa, Poisson's ratio 0.31."]}, "run_times": {"this_calculation": ["The learned potential PET-OMat, finite-difference Hessian to precondition DFT's relaxation, 5 runs (12 atoms): 7 to 13 s each on 4 vCPUs (AMD EPYC), summing to 58 s.", "VASP, r²SCAN relaxation in a fixed cell for the elastic constants, 5 runs (12 atoms, 144 k-points): from 90 s (2 steps) to 5.8 min (4 steps) on 16 vCPUs, summing to 22 min.", "Together these used 5.9 vCPU-hours."]}}